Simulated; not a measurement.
{"formula": "Cu4Au4Sn", "space_group": "I4/m", "property": "electric field gradients and quadrupole couplings", "method": {"name": "r²SCAN", "program": "dft", "known_error": "These runs use's own PAW data, which differ from the ground state's."}, "notes": ["The gradients are for atoms at rest. Vzz is the tensor's principal value of largest size. A coupling is the size of eQVzz/h, for the isotope's tabulated quadrupole moment Q (Stone, IAEA, INDC(NDS)-0833, 2021).", "Spin–orbit coupling is left out, which can move the gradients at and beside Au and Sn. In our tests it moved some heavy elements' by next to nothing, and Bi's in Bi₂Se₃ by over half."], "caution": "Some of these results are doubtful; see the notes after them.", "structure": {"cell": {"a": 8.054, "c": 4.382}, "sites": [["Cu", "8h", 0.0424, 0.36, 0], ["Au", "8h", 0.2863, 0.636, 0], ["Sn", "2a", 0, 0, 0]], "relaxed_in": "r²SCAN", "starting_structure": "a calculated one from the Alexandria database"}, "values": {"sites": {"Cu": {"Vzz_1e21_V_per_m2": 2.42, "asymmetry": 0.04, "isotope": "63Cu", "quadrupole_coupling_size_MHz": 12.9, "highest_NQR_line_MHz": 6.44}, "Au": {"Vzz_1e21_V_per_m2": -5.88, "asymmetry": 0.96, "Vzz_axis": "at right angles to c", "isotope": "197Au", "quadrupole_coupling_size_MHz": 77.8, "highest_NQR_line_MHz": 44.4}, "Sn": {"Vzz_1e21_V_per_m2": -1.6, "asymmetry": 0.0}}}, "ground_state": {"method": "r²SCAN", "program": "dft", "energy_above_hull_meV_per_atom": 86, "magnetic_order": "none"}, "notes_on_the_results": {"notes": ["By Löwdin's projections in the DFT code, Au's d orbitals hold 9.73 electrons, and dxy + dx²−y² − (dxz + dyz)/2 − dz² is −0.01, with z along the axis of Vzz. These counts move charge from anions to cations, so they compare only between sites with like neighbours, and to about 0.03 electron. A positive imbalance makes Vzz more positive, but uneven p orbitals, which aren't counted, often outweigh it.", "The gradient at Au is less sure than the known error says. Those of linear gold(I) were 11 to 38% too small, and those of square-planar gold(III) up to 1.9 mm/s off, most of all where the measured one is near zero.", "At Cu and Sn, a coarser mesh of k-points may change the gradient by up to a quarter, or by 0.04 × 10²¹ V/m² where it is small.", "Where the asymmetry is near 1, Vzz's sign and axis say little."]}, "run_times": {"this_property": ["r²SCAN single point with electric field gradients (9 atoms, 2,880 k-points): 30 s on 16 vCPUs (Intel Xeon).", "r²SCAN single point with electric field gradients on a coarser k-mesh as a check (9 atoms, 1,296 k-points): 36 s on 4 vCPUs (Intel Xeon).", "r²SCAN single point (9 atoms, 648 k-points): 71 s on 4 vCPUs (Intel Xeon).", "Together these used 15 vCPU-minutes."]}}